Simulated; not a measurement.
{"series": "Fluorite oxides with 2 La on cation sites and 1 anion vacancy, in a cell of 32 formula units, as a (001) film at -3% strain", "what_changes": "the host", "about": "These values are gathered from the members' own records, and the series may have further members that aren't given here. A pair of members is compared in the methods that have both. The methods disagree on it if two put it in opposite orders, each by more than any stated margin, and it's otherwise too close to tell if one is within that margin. Signs are counted likewise. A percentage is null where the mean size is within the margin. Agreement between methods doesn't show that they're right.", "quantities": [{"quantity": "the monoclinic (P2₁/c) phase's energy over that of the polar phase in the film's named orientation, in meV per formula unit"}, {"quantity": "the tetragonal (P4₂/nmc) phase's energy over that of the polar phase in the film's named orientation, in meV per formula unit"}, {"quantity": "the best-oriented polar phase's energy over that of the polar phase in the film's named orientation, in meV per formula unit"}, {"quantity": "the polar phase's gap, in eV", "methods_and_checks": ["DFT, from structures that the learned potential PET-MAD proposed. Each semilocal functional has its own relaxations, and any other method is a single point on those of r²SCAN+rVV10. A film is a bulk cell, strained from its own composition's stress-free polar phase. The gap counts a defect's level. The nearest checks against measurements follow. The HSE06 gap, against a film of Hf0.5Zr0.5O2: 6% too high on 1 value (mark 10%). This met our marks."], "members": [{"member": "Hf0.5Zr0.5O2", "r²SCAN+rVV10": 4.19, "r²SCAN": 4.22, "PBEsol": 3.69, "LDA": 3.69, "HSE06": 5.28}, {"member": "HfO2", "r²SCAN+rVV10": 4.17, "r²SCAN": 4.21, "PBEsol": 3.68, "LDA": 3.65, "HSE06": 5.27}, {"member": "ZrO2", "r²SCAN+rVV10": 4.02, "r²SCAN": 4.04, "PBEsol": 3.54, "LDA": 3.56, "HSE06": 5.11}], "agreement": {"margin": 0.03, "all methods": {"on_each_member's_sign": {"agree": 3, "disagree": 0}, "on_each_pair's_order": {"agree": 2, "disagree": 0, "too_close_to_tell": 1}}, "r²SCAN against r²SCAN+rVV10": {"on_each_member's_sign": {"agree": 3, "disagree": 0}, "on_each_pair's_order": {"agree": 2, "disagree": 0, "too_close_to_tell": 1}, "mean_difference": 0.03, "mean_absolute_difference_as_percent_of_the_mean_size": 0.7, "mean_absolute_difference_in_changes_between_members_as_percent_of_their_mean_size": 11.8}, "PBEsol against r²SCAN+rVV10": {"on_each_member's_sign": {"agree": 3, "disagree": 0}, "on_each_pair's_order": {"agree": 2, "disagree": 0, "too_close_to_tell": 1}, "mean_difference": -0.49, "mean_absolute_difference_as_percent_of_the_mean_size": 11.9, "mean_absolute_difference_in_changes_between_members_as_percent_of_their_mean_size": 11.8}, "LDA against r²SCAN+rVV10": {"on_each_member's_sign": {"agree": 3, "disagree": 0}, "on_each_pair's_order": {"agree": 2, "disagree": 0, "too_close_to_tell": 1}, "mean_difference": -0.493, "mean_absolute_difference_as_percent_of_the_mean_size": 12.0, "mean_absolute_difference_in_changes_between_members_as_percent_of_their_mean_size": 35.3}, "HSE06 against r²SCAN+rVV10": {"on_each_member's_sign": {"agree": 3, "disagree": 0}, "on_each_pair's_order": {"agree": 2, "disagree": 0, "too_close_to_tell": 1}, "mean_difference": 1.09, "mean_absolute_difference_as_percent_of_the_mean_size": 26.5, "mean_absolute_difference_in_changes_between_members_as_percent_of_their_mean_size": 5.9}}}, {"quantity": "the barrier to uniform reversal by the tetragonal structure, in meV per formula unit"}, {"quantity": "the barrier to uniform reversal across the cation planes, in meV per formula unit"}, {"quantity": "the barrier on the lowest free path found, in meV per formula unit"}, {"quantity": "the polarisation that reverses by the tetragonal structure, in μC/cm²", "methods_and_checks": ["DFT, from structures that the learned potential PET-MAD proposed. Each semilocal functional has its own relaxations, and any other method is a single point on those of r²SCAN+rVV10. A film is a bulk cell, strained from its own composition's stress-free polar phase. The nearest checks against measurements follow, for r²SCAN+rVV10. The polarisation by the tetragonal route, against spontaneous ones inferred from Y-doped HfO2 films: 12% off on 3 values (mark 20%). This met our marks. That polarisation, against √3 times the remanent one of (111) HfO2 films with Ce, Y or Zr: 2.1 times as large on 5 values (mark 20%); the changes are 46% off; 2 of 2 go the right way. This missed our marks. A remanent value counts only the part of a film that is polar and switches."], "members": [{"member": "Hf0.5Zr0.5O2", "note": "Its own record lists a doubt. In LDA, the reversed state of the route by the tetragonal structure relaxed to a structure nearer to the tetragonal phase.", "r²SCAN+rVV10": 54.4, "r²SCAN": 54.1, "PBEsol": 50.5}, {"member": "HfO2", "r²SCAN+rVV10": 56.1, "r²SCAN": 55.0, "PBEsol": 56.2, "LDA": 57.0}, {"member": "ZrO2", "note": "No value, as the reversed state relaxed to a structure nearer to the tetragonal phase."}], "agreement": {"margin": 0.3, "all methods": {"on_each_member's_sign": {"agree": 2, "disagree": 0}, "on_each_pair's_order": {"agree": 1, "disagree": 0}}, "r²SCAN against r²SCAN+rVV10": {"on_each_member's_sign": {"agree": 2, "disagree": 0}, "on_each_pair's_order": {"agree": 1, "disagree": 0}, "mean_difference": -0.7, "mean_absolute_difference_as_percent_of_the_mean_size": 1.3, "mean_absolute_difference_in_changes_between_members_as_percent_of_their_mean_size": 47.1}, "PBEsol against r²SCAN+rVV10": {"on_each_member's_sign": {"agree": 2, "disagree": 0}, "on_each_pair's_order": {"agree": 1, "disagree": 0}, "mean_difference": -1.9, "mean_absolute_difference_as_percent_of_the_mean_size": 3.6, "mean_absolute_difference_in_changes_between_members_as_percent_of_their_mean_size": 235.3}}}, {"quantity": "the polarisation that reverses across the cation planes, in μC/cm²", "methods_and_checks": ["DFT, from structures that the learned potential PET-MAD proposed. Each semilocal functional has its own relaxations, and any other method is a single point on those of r²SCAN+rVV10. A film is a bulk cell, strained from its own composition's stress-free polar phase. The nearest checks against measurements follow, for r²SCAN+rVV10. The polarisation by the tetragonal route, against spontaneous ones inferred from Y-doped HfO2 films: 12% off on 3 values (mark 20%). This met our marks. That polarisation, against √3 times the remanent one of (111) HfO2 films with Ce, Y or Zr: 2.1 times as large on 5 values (mark 20%); the changes are 46% off; 2 of 2 go the right way. This missed our marks. A remanent value counts only the part of a film that is polar and switches."], "members": [{"member": "Hf0.5Zr0.5O2", "r²SCAN+rVV10": 62.5, "r²SCAN": 63.4, "PBEsol": 63.3, "LDA": 64.5}, {"member": "HfO2", "r²SCAN+rVV10": 63.8, "r²SCAN": 64.7, "PBEsol": 64.3, "LDA": 65.0}, {"member": "ZrO2", "r²SCAN+rVV10": 61.9, "r²SCAN": 62.7, "PBEsol": 62.9, "LDA": 64.7}], "agreement": {"margin": 0.3, "all methods": {"on_each_member's_sign": {"agree": 3, "disagree": 0}, "on_each_pair's_order": {"agree": 1, "disagree": 0, "too_close_to_tell": 2}}, "r²SCAN against r²SCAN+rVV10": {"on_each_member's_sign": {"agree": 3, "disagree": 0}, "on_each_pair's_order": {"agree": 3, "disagree": 0}, "mean_difference": 0.867, "mean_absolute_difference_as_percent_of_the_mean_size": 1.4, "mean_absolute_difference_in_changes_between_members_as_percent_of_their_mean_size": 5.3}, "PBEsol against r²SCAN+rVV10": {"on_each_member's_sign": {"agree": 3, "disagree": 0}, "on_each_pair's_order": {"agree": 3, "disagree": 0}, "mean_difference": 0.767, "mean_absolute_difference_as_percent_of_the_mean_size": 1.2, "mean_absolute_difference_in_changes_between_members_as_percent_of_their_mean_size": 26.3}, "LDA against r²SCAN+rVV10": {"on_each_member's_sign": {"agree": 3, "disagree": 0}, "on_each_pair's_order": {"agree": 1, "disagree": 0, "too_close_to_tell": 2}, "mean_difference": 2.0, "mean_absolute_difference_as_percent_of_the_mean_size": 3.2, "mean_absolute_difference_in_changes_between_members_as_percent_of_their_mean_size": 84.2}}}]}